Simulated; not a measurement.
{"formula": "Sr2AlNbO6", "space_group": "Fm-3m", "property": "cell", "units": {"volume": "Å³ per atom", "a": "Å"}, "notes": ["A calculated cell leaves out zero-point and thermal expansion, unless its method names them.", "The starting structure is a calculated one from the Materials Cloud three-dimensional crystals database, as copied in the data set Massive Atomic Diversity, with 10 atoms in the primitive cell.", "A method without structure_from relaxed the crystal itself. Its time sums all of its runs on this crystal, with any search of magnetic orders. A method with structure_from starts from that ground state, whose runs its time leaves out, and so does one with relaxed_again_from, which then relaxes the crystal by its own method. Runs on elements and free atoms, which many crystals share, are mostly left out too. Machines differ, so like runs' times can differ severalfold. K-points are counted before symmetry."], "calculated": {"the local density approximation": [{"method": "LDA", "program": "dft", "values": {"volume": 11.38, "a": 7.692}, "vCPU_hours": 0.019, "longest_run": "LDA single point (10 atoms, 5×5×5 k-mesh, spin-polarised): 4 s on 4 vCPUs (AMD EPYC)"}], "GGAs": [{"method": "BLYP", "program": "dft", "values": {"volume": 12.41, "a": 7.918}, "vCPU_hours": 0.018, "longest_run": "BLYP single point (10 atoms, 4×4×4 k-mesh, spin-polarised): 4 s on 4 vCPUs (AMD EPYC)"}, {"method": "PBE", "program": "dft", "values": {"volume": 12.09, "a": 7.849}, "vCPU_hours": 0.018, "longest_run": "PBE relaxation (10 atoms, 4×4×4 k-mesh, 6 steps): 4 s on 4 vCPUs (AMD EPYC)"}, {"method": "PBEsol", "program": "dft", "values": {"volume": 11.71, "a": 7.765}, "vCPU_hours": 0.019, "longest_run": "PBEsol relaxation (10 atoms, 4×4×4 k-mesh, 4 steps): 4 s on 4 vCPUs (AMD EPYC)"}, {"method": "revPBE", "program": "dft", "values": {"volume": 12.33, "a": 7.9}, "vCPU_hours": 0.019, "longest_run": "revPBE single point (10 atoms, 4×4×4 k-mesh, spin-polarised): 4 s on 4 vCPUs (AMD EPYC)"}, {"method": "RPBE", "program": "dft", "values": {"volume": 12.41, "a": 7.918}, "vCPU_hours": 0.018, "longest_run": "RPBE relaxation (10 atoms, 4×4×4 k-mesh, 6 steps): 4 s on 4 vCPUs (AMD EPYC)"}], "GGAs with dispersion forces": [{"method": "PBE+D3", "program": "dft", "values": {"volume": 11.85, "a": 7.796}, "vCPU_hours": 0.018, "longest_run": "PBE+D3 single point (10 atoms, 4×4×4 k-mesh, spin-polarised): 3 s on 4 vCPUs (AMD EPYC)"}, {"method": "revPBE+D3", "program": "dft", "values": {"volume": 11.86, "a": 7.798}, "vCPU_hours": 0.017, "longest_run": "revPBE+D3 single point (10 atoms, 4×4×4 k-mesh, spin-polarised): 3 s on 4 vCPUs (AMD EPYC)"}], "meta-GGAs": [{"method": "r²SCAN", "program": "dft", "values": {"volume": 11.81, "a": 7.788}, "vCPU_hours": 0.023, "longest_run": "r²SCAN single point (10 atoms, 7×7×7 k-mesh): 5 s on 4 vCPUs (Intel Xeon 6975P-C)"}, {"method": "r²SCAN+D3", "program": "dft", "values": {"volume": 11.7, "a": 7.764}, "vCPU_hours": 0.021, "longest_run": "r²SCAN+D3 single point (10 atoms, 4×4×4 k-mesh, spin-polarised): 4 s on 4 vCPUs (AMD EPYC)"}, {"method": "r²SCAN+D4", "program": "dft", "values": {"volume": 11.74, "a": 7.772}, "vCPU_hours": 0.019, "longest_run": "r²SCAN+D4 relaxation (10 atoms, 4×4×4 k-mesh, 6 steps): 4 s on 4 vCPUs (AMD EPYC)"}, {"method": "r²SCAN+rVV10", "program": "dft", "values": {"volume": 11.72, "a": 7.767}, "vCPU_hours": 0.031, "longest_run": "r²SCAN+rVV10 single point (10 atoms, 7×7×7 k-mesh): 8 s on 4 vCPUs (Intel Xeon Platinum 8175M)"}], "hybrid functionals": [{"method": "B3LYP", "program": "dft", "values": {"volume": 12.03, "a": 7.836}, "vCPU_hours": 0.14, "longest_run": "B3LYP single point (10 atoms, 4×4×4 k-mesh): 17 s on 16 vCPUs (AMD EPYC)"}, {"method": "HSE06", "program": "dft", "values": {"volume": 11.73, "a": 7.771}, "vCPU_hours": 0.13, "longest_run": "HSE06 relaxation (10 atoms, 3×3×3 k-mesh, 5 steps): 11 s on 16 vCPUs (AMD EPYC)"}, {"method": "HSE06+D3", "program": "dft", "values": {"volume": 11.43, "a": 7.705}, "vCPU_hours": 0.1, "longest_run": "HSE06+D3 relaxation (10 atoms, 3×3×3 k-mesh, 5 steps): 11 s on 16 vCPUs (AMD EPYC)"}, {"method": "HSEsol", "program": "dft", "values": {"volume": 11.48, "a": 7.714}, "vCPU_hours": 0.27, "longest_run": "HSEsol relaxation (10 atoms, 3×3×3 k-mesh, 5 steps): 32 s on 16 vCPUs (Intel Xeon)"}, {"method": "PBE0", "program": "dft", "values": {"volume": 11.73, "a": 7.77}, "vCPU_hours": 0.22, "longest_run": "PBE0 relaxation (10 atoms, 3×3×3 k-mesh, 5 steps): 37 s on 16 vCPUs (AMD EPYC)"}, {"method": "r²SCAN0", "program": "dft", "values": {"volume": 11.59, "a": 7.739}, "vCPU_hours": 0.15, "longest_run": "r²SCAN0 relaxation (10 atoms, 3×3×3 k-mesh, 5 steps): 22 s on 16 vCPUs (Intel Xeon)"}, {"method": "r²SCANh", "program": "dft", "values": {"volume": 11.72, "a": 7.768}, "vCPU_hours": 0.24, "longest_run": "r²SCANh relaxation (10 atoms, 3×3×3 k-mesh, 5 steps): 38 s on 16 vCPUs (AMD EPYC)"}]}}